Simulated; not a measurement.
{"series": "exchange with a surface group, as the face changes (reaction: NH₃(g) + Cl* → NH₂* + HCl(g); crystal: InN; cover of the other sites: none; other atom's group: H; at a surface In atom)", "what_changes": "the face", "about": "These values are gathered from the members' own records, and the series may have further members that aren't given here. A pair of members is compared in the methods that have both. The methods disagree on it if two put it in opposite orders, each by more than any stated margin, and it's otherwise too close to tell if one is within that margin. Signs are counted likewise. A percentage is null where the mean size is within the margin. Agreement between methods doesn't show that they're right.", "quantities": [{"quantity": "the largest rise on the whole way from the reactants to the products, any desorption included, in eV", "methods_and_checks": ["Plane-wave PAW DFT on slabs in the DFT code, with no zero-point terms. A learned potential proposed the structures, r²SCAN+rVV10 converged them, and any other method is a single point on those. This sort of step hasn't been checked against measurements. Where 17 of our saddles' energies from the gas were set against experiments, mostly for small molecules on silicon and metals, r²SCAN+rVV10 was off by 0.38 eV on average (70% of their mean size), and too low in 16. On the same structures the error was 0.30 eV (55%) in rev-vdW-DF2, 0.28 eV (51%) in RPBE. RPBE has no dispersion term, so can put a state that dispersion binds, as it does a large adsorbed molecule, far too high. The methods' agreement is therefore also counted without it."], "members": [{"member": "(10-10)", "note": "Its own record lists a doubt. It counts from the gas bound at another site.", "r²SCAN+rVV10": 2.7, "HSE06-D3(BJ)": 2.86, "rev-vdW-DF2": 2.45, "RPBE": 2.08}, {"member": "(11-20)", "note": "No saddle was found. Its own record lists a doubt.", "r²SCAN+rVV10": 3.08, "HSE06-D3(BJ)": 3.18, "rev-vdW-DF2": 2.78, "RPBE": 2.42, "ωB97M-V": 3.14}], "agreement": {"margin": 0.03, "all methods but RPBE": {"on_each_member's_sign": {"agree": 2, "disagree": 0}, "on_each_pair's_order": {"agree": 1, "disagree": 0}}, "all methods": {"on_each_member's_sign": {"agree": 2, "disagree": 0}, "on_each_pair's_order": {"agree": 1, "disagree": 0}}, "HSE06-D3(BJ) against r²SCAN+rVV10": {"on_each_member's_sign": {"agree": 2, "disagree": 0}, "on_each_pair's_order": {"agree": 1, "disagree": 0}, "mean_difference": 0.13, "mean_absolute_difference_as_percent_of_the_mean_size": 4.5, "mean_absolute_difference_in_changes_between_members_as_percent_of_their_mean_size": 15.8}, "rev-vdW-DF2 against r²SCAN+rVV10": {"on_each_member's_sign": {"agree": 2, "disagree": 0}, "on_each_pair's_order": {"agree": 1, "disagree": 0}, "mean_difference": -0.275, "mean_absolute_difference_as_percent_of_the_mean_size": 9.5, "mean_absolute_difference_in_changes_between_members_as_percent_of_their_mean_size": 13.2}, "RPBE against r²SCAN+rVV10": {"on_each_member's_sign": {"agree": 2, "disagree": 0}, "on_each_pair's_order": {"agree": 1, "disagree": 0}, "mean_difference": -0.64, "mean_absolute_difference_as_percent_of_the_mean_size": 22.1, "mean_absolute_difference_in_changes_between_members_as_percent_of_their_mean_size": 10.5}}}, {"quantity": "the adsorption energy, in eV", "methods_and_checks": ["Plane-wave PAW DFT on slabs in the DFT code, with no zero-point terms. A learned potential proposed the structures, r²SCAN+rVV10 converged them, and any other method is a single point on those. This sort of step hasn't been checked against measurements. Where 17 of our saddles' energies from the gas were set against experiments, mostly for small molecules on silicon and metals, r²SCAN+rVV10 was off by 0.38 eV on average (70% of their mean size), and too low in 16. On the same structures the error was 0.30 eV (55%) in rev-vdW-DF2, 0.28 eV (51%) in RPBE. RPBE has no dispersion term, so can put a state that dispersion binds, as it does a large adsorbed molecule, far too high. The methods' agreement is therefore also counted without it."], "members": [{"member": "(10-10)", "note": "Its own record lists a doubt.", "r²SCAN+rVV10": -1.72, "HSE06-D3(BJ)": -1.71, "rev-vdW-DF2": -1.57, "RPBE": -1.09}, {"member": "(11-20)", "note": "Its own record lists a doubt.", "r²SCAN+rVV10": -1.76, "HSE06-D3(BJ)": -1.76, "rev-vdW-DF2": -1.59, "RPBE": -1.1, "ωB97M-V": -1.78}], "agreement": {"margin": 0.03, "all methods but RPBE": {"on_each_member's_sign": {"agree": 2, "disagree": 0}, "on_each_pair's_order": {"agree": 0, "disagree": 0, "too_close_to_tell": 1}}, "all methods": {"on_each_member's_sign": {"agree": 2, "disagree": 0}, "on_each_pair's_order": {"agree": 0, "disagree": 0, "too_close_to_tell": 1}}, "HSE06-D3(BJ) against r²SCAN+rVV10": {"on_each_member's_sign": {"agree": 2, "disagree": 0}, "on_each_pair's_order": {"agree": 1, "disagree": 0}, "mean_difference": 0.005, "mean_absolute_difference_as_percent_of_the_mean_size": 0.3, "mean_absolute_difference_in_changes_between_members_as_percent_of_their_mean_size": 25.0}, "rev-vdW-DF2 against r²SCAN+rVV10": {"on_each_member's_sign": {"agree": 2, "disagree": 0}, "on_each_pair's_order": {"agree": 0, "disagree": 0, "too_close_to_tell": 1}, "mean_difference": 0.16, "mean_absolute_difference_as_percent_of_the_mean_size": 9.2, "mean_absolute_difference_in_changes_between_members_as_percent_of_their_mean_size": 50.0}, "RPBE against r²SCAN+rVV10": {"on_each_member's_sign": {"agree": 2, "disagree": 0}, "on_each_pair's_order": {"agree": 0, "disagree": 0, "too_close_to_tell": 1}, "mean_difference": 0.645, "mean_absolute_difference_as_percent_of_the_mean_size": 37.1, "mean_absolute_difference_in_changes_between_members_as_percent_of_their_mean_size": 75.0}}}, {"quantity": "the reaction energy, in eV", "methods_and_checks": ["Plane-wave PAW DFT on slabs in the DFT code, with no zero-point terms. A learned potential proposed the structures, r²SCAN+rVV10 converged them, and any other method is a single point on those. This sort of step hasn't been checked against measurements. Where 17 of our saddles' energies from the gas were set against experiments, mostly for small molecules on silicon and metals, r²SCAN+rVV10 was off by 0.38 eV on average (70% of their mean size), and too low in 16. On the same structures the error was 0.30 eV (55%) in rev-vdW-DF2, 0.28 eV (51%) in RPBE. RPBE has no dispersion term, so can put a state that dispersion binds, as it does a large adsorbed molecule, far too high. The methods' agreement is therefore also counted without it."], "members": [{"member": "(10-10)", "note": "Its own record lists a doubt.", "r²SCAN+rVV10": 0.98, "HSE06-D3(BJ)": 1.15, "rev-vdW-DF2": 0.88, "RPBE": 0.99}, {"member": "(11-20)", "note": "Its own record lists a doubt.", "r²SCAN+rVV10": 1.32, "HSE06-D3(BJ)": 1.41, "rev-vdW-DF2": 1.19, "RPBE": 1.32, "ωB97M-V": 1.37}], "agreement": {"margin": 0.03, "all methods but RPBE": {"on_each_member's_sign": {"agree": 2, "disagree": 0}, "on_each_pair's_order": {"agree": 1, "disagree": 0}}, "all methods": {"on_each_member's_sign": {"agree": 2, "disagree": 0}, "on_each_pair's_order": {"agree": 1, "disagree": 0}}, "HSE06-D3(BJ) against r²SCAN+rVV10": {"on_each_member's_sign": {"agree": 2, "disagree": 0}, "on_each_pair's_order": {"agree": 1, "disagree": 0}, "mean_difference": 0.13, "mean_absolute_difference_as_percent_of_the_mean_size": 11.3, "mean_absolute_difference_in_changes_between_members_as_percent_of_their_mean_size": 23.5}, "rev-vdW-DF2 against r²SCAN+rVV10": {"on_each_member's_sign": {"agree": 2, "disagree": 0}, "on_each_pair's_order": {"agree": 1, "disagree": 0}, "mean_difference": -0.115, "mean_absolute_difference_as_percent_of_the_mean_size": 10.0, "mean_absolute_difference_in_changes_between_members_as_percent_of_their_mean_size": 8.8}, "RPBE against r²SCAN+rVV10": {"on_each_member's_sign": {"agree": 2, "disagree": 0}, "on_each_pair's_order": {"agree": 1, "disagree": 0}, "mean_difference": 0.005, "mean_absolute_difference_as_percent_of_the_mean_size": 0.4, "mean_absolute_difference_in_changes_between_members_as_percent_of_their_mean_size": 2.9}}}]}